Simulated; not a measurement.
{"formula": "Ni6RhGa", "space_group": "C2/m", "property": "magnetocrystalline anisotropy and orbital moments", "method": {"name": "r²SCAN with spin–orbit coupling, in the projected form, by second variation, summed by tetrahedra, without the spins' canting", "program": "dft", "known_error": "On 20 ferromagnetic metals in our tests, given their measured structures and orders, it had the measured easy direction for 16 and the anisotropy constant within a factor of two for 10, but another order can reverse its sign. r²SCAN has no unique form for spins that can tilt. On 60 random magnets with small cells, in the DFT code but with smearing, older PAW data and coarser k-meshes, the spin–orbit part in its multicollinear form, which we trust less, differed from the projected form's by a median of 21%, and had the other sign for 6."}, "notes": ["The anisotropy field is 2K/M, the magnetic hardness is √(K/μ₀M²), and the bound on the energy product is for a coercivity as large as that field.", "The anisotropy is for 0 K, and includes the dipolar energy. We haven't tested the orbital moments against measurements.", "An element's sites are numbered as they come in the structure.", "The remaining notes are on the crystal's structure and ground state.", "r²SCAN can give a metal moments that are too large, or that the real one lacks, and can choose the wrong order."], "caution": "The crystal's structure or ground state is in some doubt; see the notes after the results.", "structure": {"cell": {"a": 7.973, "b": 3.563, "c": 7.107, "beta": 116.56}, "sites": [["Ni", "4i", 0.2473, 0, 0.8716], ["Ni", "4i", 0.25, 0, 0.3766], ["Ni", "4i", 0.5, 0, 0.7485], ["Rh", "2a", 0, 0, 0], ["Ga", "2c", 0, 0, 0.5]], "relaxed_in": "r²SCAN", "starting_structure": "a calculated one from the Alexandria database"}, "values": {"anisotropy_constant_MJ_per_m3": 0.47, "anisotropy_energy_meV_per_magnetic_atom": 0.038, "easy_axis": "[4 0 −1]", "hard_axis": "b", "direction_is_clear_of_the_k_point_error": true, "anisotropy_field_T": 2.2, "magnetic_hardness_parameter": 1.43, "bound_on_the_energy_product_kJ_per_m3": 58, "spin_magnetisation_T": 0.54, "orbital_moments_μB": {"spins along [4 0 −1]": {"Ni1": 0.048, "Ni2": 0.036, "Ni3": 0.044, "Rh": 0.057}, "spins along [0.54 0 1]": {"Ni1": 0.048, "Ni2": 0.037, "Ni3": 0.043, "Rh": 0.059}}}, "ground_state": {"method": "r²SCAN", "program": "dft", "energy_above_hull_meV_per_atom": 72, "magnetic_order": "ferromagnetic"}, "notes_on_the_results": {"notes": ["Spin–orbit coupling is added to the collinear state by second variation. In r²SCAN the spin moments within atomic spheres are Ni1 0.72, Ni2 0.56, Ni3 0.62, Rh 0.78, Ga −0.03 μB. The magnetic atoms are taken to be those of Ni1, Ni2, Ni3 and Rh.", "The easiest direction is [4 0 −1]. Spins along [0.54 0 1] cost 0.0382 meV per magnetic atom more, and along b, the hardest, 0.0977. The barrier between the first two is K = 0.47 MJ/m³, to within about 0.05 from the k-points and how they are summed.", "In meV per magnetic atom, the energy along [0.54 0 1] less that along [4 0 −1] is made of +0.0388 from spin–orbit coupling in second variation with smearing, −0.0012 from removing the smearing and +0.0007 from the dipolar fields between the atoms (without a sample's shape). Half the change in each element's spin–orbit energy is Ni −0.0044, Rh +0.0439, Ga +0.0000. That splits what two elements cause together equally between them, and would add up to the first part if second order were exact.", "Orbital moments are means over a site's atoms, projected on orthogonalised (Löwdin) atomic orbitals, in second variation, and positive where parallel to the atom's spin.", "The dipolar part is summed over the spin density of the run without spin–orbit coupling. It leaves out each atom's field on itself, taking an atom to be all the points that lie nearest to it. With touching spheres as the atoms, it would be +0.0006 meV per magnetic atom, in place of +0.0007.", "In its projected form, r²SCAN sees the spin density only along the direction that is being tested, so a tilt of the spins away from that direction has no exchange field. Symmetry lets the spins cant when they lie along some of these directions. The projected form leaves out the energy of that canting, which can exceed the whole anisotropy, and reverse its sign.", "The finest k-mesh has 3,600 points. The directions' energies are summed on it by tetrahedra, which have no smearing but converge more slowly with the k-mesh. The density, the spin and orbital moments and the elements' shares have a Gaussian smearing of 0.1 eV. The PAW data and the cutoff, of 528 eV, are the defaults of the DFT code.", "The remaining notes are on the crystal's structure and ground state.", "The ground state leaves out spin–orbit coupling, which is strong on Rh, and can change or remove the moments, and with them the order and any gap."]}, "run_times": {"this_property": ["r²SCAN single point (8 atoms, 450 k-points, spin-polarised): 45 s on 4 vCPUs (Intel Xeon).", "NumPy and SciPy, dipolar sum over the spin density: 4 s on 4 vCPUs (Intel Xeon).", "r²SCAN single point with force-theorem magnetic anisotropy, continued from the converged state (8 atoms, 450 k-points, 3,600-point k-mesh for the non-self-consistent bands, spin-polarised): 7.6 min on 4 vCPUs (Intel Xeon).", "Together these used 34 vCPU-minutes."]}}